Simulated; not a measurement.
{"formula": "MoPd3Cu2", "space_group": "P4/mmm", "property": "optical response and colour of a metal", "method": {"name": "r²SCAN", "program": "dft", "known_error": "In our tests on 21 metals, its reflectance near 633 nm missed the measured one by 4 percentage points in the median, but by 19 to 28 in copper, TiN and AuAl₂, and in an earlier test by 38 in VN."}, "notes": ["The spectrum is that of independent particles, without local fields or spin–orbit coupling. The free electrons' damping isn't calculated, but taken as 0.1 eV. The transitions between bands are smeared by 0.1 eV, and their lifetimes, which would smooth peaks and dips, are left out.", "A reflectance is a flat surface's at normal incidence, and the colour is that of its mirror reflection in daylight. They and ε are means over polarisations. The film is free-standing and has that mean ε, and the sunlight is AM1.5G. The sphere is far smaller than the wavelength, and a value for a range is a mean over photon energy.", "r²SCAN puts the filled d bands of Cu too high, so any transitions from them begin too low, in a true metal by some tenths of an eV.", "The lowest plasmon is taken as the first energy at which ε₁ rises through zero with an ε₂ under 2, or under 5 if that zero is sharp."], "structure": {"cell": {"a": 2.761, "c": 10.872}, "sites": [["Mo", "1a", 0, 0, 0], ["Pd", "1d", 0.5, 0.5, 0.5], ["Pd", "2h", 0.5, 0.5, 0.178], ["Cu", "2g", 0, 0, 0.3421]], "relaxed_in": "r²SCAN", "starting_structure": "a calculated one from the Alexandria database"}, "values": {"unscreened_plasma_energy_of_free_electrons_eV": 5.58, "least_unscreened_plasma_energy_over_polarisations_eV": 5.03, "polarisation_of_plasmon_and_onset": "across c", "lowest_plasmon_eV": null, "interband_onset_eV": null, "reflectance_percent": {"450 nm": 62, "550 nm": 62, "633 nm": 62, "650 nm": 62}, "permittivity_at_633_nm": {"ε1": -4.6, "ε2": 26}, "interband_ε2": {"0.5 eV": 69, "0.75 eV": 55, "1 eV": 54, "1.25 eV": 38, "1.5 eV": 30, "2 eV": 26, "3 eV": 16, "5 eV": 6.8}, "plasmonic_quality_−ε1/ε2_at_633_nm": 0.18, "colour_CIELAB": {"L*": 83, "a*": -1, "b*": 0, "C*": 1}, "sunlight_absorbed_by_an_opaque_piece_percent": 32, "daylight_through_a_10_nm_film_percent": 16, "width_of_hyperbolic_range_eV": 0.0, "absorption_of_a_small_sphere_in_water_um2_per_um3": {"400 to 700 nm": 12, "700 to 1350 nm": 3.8}, "mean_interband_ε2_from_800_to_2500_nm": 48}, "ground_state": {"method": "r²SCAN", "program": "dft", "energy_above_hull_meV_per_atom": 21, "magnetic_order": "none"}, "notes_on_the_results": {"notes": ["The free electrons' plasma energy is 5.58 eV (5.8 across c and 5.0 along c). The plasmon is given for light polarised across c, where the crystal conducts best. That polarisation's ε₁ first rises through zero at 8.96 eV, but with an ε₂ of 2.1 that is too damped to count as a plasmon. With such a loss a zero counts only if its width is under a fifth of its energy, and this one's width is 6.06 eV. That polarisation has no plasmon up to 24 eV.", "For light polarised across c, the ε₂ of the transitions between bands is already over 1 at 0.3 eV, the lowest energy that is looked at, so no onset is given.", "The absorption of a small sphere of it in water has no strong, clear peak between 0.5 and 5 eV, but rises to 78 μm² per μm³ by 5 eV. The sphere's plasmon needs ε₁ near −3.5 and a small ε₂."]}, "run_times": {"this_property": ["r²SCAN single point with independent-particle optics (6 atoms, 726 k-points, 363-point k-mesh for the optics, 102 bands, k·p interpolation between the k-points): 46 s on 4 vCPUs (AMD EPYC)."]}}